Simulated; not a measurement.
{"material": "amorphous Ta₀.₇In₀.₃O₂.₂ on 4H-SiC", "family": "amorphous insulators on GaN and silicon carbide", "design": {"channel": "4H-SiC", "host": "Ta", "guest": "In", "share": 0.3, "nitrogen": 0}, "what": "one periodic stack of amorphous Ta₀.₇In₀.₃O₂.₂ and 4H-SiC(0001), with two interfaces", "formula": "In9Ta21C120H24O78Si120", "method": "Quenched from the melt with the learned potential PET-MAD, and partly relaxed in r²SCAN with the channel's inner planes held. The barriers use this stack's line-up, HSE06 edges for the channel, and dielectric-dependent PBE0 edges for the vibrating glass. The channel is two mirrored halves, whose backs are capped with hydrogen and face each other across a gap.", "check_against_measurements": {"summary": "Barriers for holes were compared with 18 photoemission values from three groups, mostly of simple oxides on GaN. A change of insulator within one group's values was 0.63 eV off, against 1.03 eV for predicting no change, but among the metal oxides alone it was hardly better than predicting no change. Barriers for electrons failed the same check (1.6 eV off, no better than no change), and oxynitrides, the interface's own dipole and the other properties are unchecked.", "properties": {"barrier for holes": {"bar": "missed, with an error in a change of 0.63 eV, where 0.5 was allowed and predicting no change gives 1.03", "least_change_taken_as_resolved": "0.65 eV"}}, "failed": {"barrier for electrons": "an error in a change of 1.63 eV, against a bar of 0.50 and 1.60 for predicting no change"}}, "known_limit": "Against 12 measured cases on GaN and SiC, ten of this method's conduction edges were within about 0.8 eV, as often high as low. MgO's was about 3 eV too low, and that of an oxide of Al and Ti 1.5 eV too high. So a change in the barrier for electrons between insulators was no better than predicting none.", "caveats": ["By our own rule, a cell is partly crystallised if its cations' strongest Bragg peak is over half a perfect crystal's. Glassy ones have 0.15 to 0.4 of it, and some lie between.", "The hybrid's gaps of these glasses can miss those of real films by about 2 eV either way. Silica's is 9.9 eV against a measured 8.9 (Afanas'ev and Stesmans, 2000), and MgO's barriers on GaN are 2.3 eV for holes and 0.1 for electrons, against a measured 1.2 and 2.8 (Supardan and colleagues, 2019)."], "quench_ps": 13.8, "partly_crystallised": false, "strongest_bragg_peak_of_the_cations": 0.22, "barriers_ev": {"electrons": 0.015, "holes": 2.26}, "r2scan_gap_at_one_k_point_ev": 2.024, "largest_force_left_ev_angstrom": 0.104, "structure_from_learned_potential": {"lattice_angstrom": [[9.228, 5.328, 0.0], [-9.228, 5.328, 0.0], [0.0, 0.0, 44.604]], "sites_fractional": [["Si", 0.0051, 0.5042, 0.6143], ["Si", 0.1661, 0.8349, 0.6134], ["Si", 0.0008, 0.005, 0.6134], ["Si", 0.1678, 0.336, 0.6131], ["Si", 0.3323, 0.6691, 0.6147], ["Si", 0.3348, 0.1718, 0.6143], ["Si", 0.5023, 0.5011, 0.6163], ["Si", 0.6638, 0.8361, 0.6135], ["Si", 0.4994, 0.0013, 0.6139], ["Si", 0.6692, 0.3341, 0.6167], ["Si", 0.8351, 0.6745, 0.6153], ["Si", 0.8326, 0.1681, 0.6144], ["C", 0.1678, 0.6696, 0.5997], ["C", 0.3329, 0.0034, 0.6005], ["C", 0.1681, 0.1695, 0.5997], ["C", 0.3357, 0.5035, 0.601], ["C", 0.4975, 0.8343, 0.5995], ["C", 0.5032, 0.3353, 0.601], ["C", 0.667, 0.6691, 0.601], ["C", 0.8331, 0.0018, 0.6001], ["C", 0.6666, 0.1687, 0.6005], ["C", 0.8352, 0.504, 0.6024], ["C", 0.0008, 0.8375, 0.5999], ["C", 0.0002, 0.3358, 0.6001], ["Si", 0.167, 0.667, 0.5577], ["Si", 0.3334, 0.0008, 0.558], ["Si", 0.1671, 0.167, 0.5577], ["Si", 0.3342, 0.501, 0.5584], ["Si", 0.4993, 0.8332, 0.5577], ["Si", 0.5009, 0.3336, 0.5586], ["Si", 0.6665, 0.6667, 0.5584], ["Si", 0.8331, 0.0001, 0.5579], ["Si", 0.6664, 0.1672, 0.5583], ["Si", 0.8332, 0.5006, 0.5589], ["Si", 0.9998, 0.8338, 0.5578], ["Si", 0.9998, 0.3338, 0.558], ["C", 0.1667, 0.5, 0.5439], ["C", 0.3333, 0.8333, 0.5439], ["C", 0.1667, 1.0, 0.5439], ["C", 0.3333, 0.3333, 0.5439], ["C", 0.5, 0.6667, 0.5439], ["C", 0.5, 0.1667, 0.5439], ["C", 0.6667, 0.5, 0.5439], ["C", 0.8333, 0.8333, 0.5439], ["C", 0.6667, 1.0, 0.5439], ["C", 0.8333, 0.3333, 0.5439], ["C", 0.0, 0.6667, 0.5439], ["C", 0.0, 0.1667, 0.5439], ["Si", 0.1667, 0.5, 0.5015], ["Si", 0.3333, 0.8333, 0.5015], ["Si", 0.1667, 1.0, 0.5015], ["Si", 0.3333, 0.3333, 0.5015], ["Si", 0.5, 0.6667, 0.5015], ["Si", 0.5, 0.1667, 0.5015], ["Si", 0.6667, 0.5, 0.5015], ["Si", 0.8333, 0.8333, 0.5015], ["Si", 0.6667, 1.0, 0.5015], ["Si", 0.8333, 0.3333, 0.5015], ["Si", 0.0, 0.6667, 0.5015], ["Si", 0.0, 0.1667, 0.5015], ["C", 0.1667, 0.6667, 0.4873], ["C", 0.3333, 0.0, 0.4873], ["C", 0.1667, 0.1667, 0.4873], ["C", 0.3333, 0.5, 0.4873], ["C", 0.5, 0.8333, 0.4873], ["C", 0.5, 0.3333, 0.4873], ["C", 0.6667, 0.6667, 0.4873], ["C", 0.8333, 0.0, 0.4873], ["C", 0.6667, 0.1667, 0.4873], ["C", 0.8333, 0.5, 0.4873], ["C", 0.0, 0.8333, 0.4873], ["C", 0.0, 0.3333, 0.4873], ["Si", 0.1667, 0.6667, 0.445], ["Si", 0.3333, 0.0, 0.445], ["Si", 0.1667, 0.1667, 0.445], ["Si", 0.3333, 0.5, 0.445], ["Si", 0.5, 0.8333, 0.445], ["Si", 0.5, 0.3333, 0.445], ["Si", 0.6667, 0.6667, 0.445], ["Si", 0.8333, 0.0, 0.445], ["Si", 0.6667, 0.1667, 0.445], ["Si", 0.8333, 0.5, 0.445], ["Si", 0.0, 0.8333, 0.445], ["Si", 0.0, 0.3333, 0.445], ["C", 1.0, 0.5, 0.431], ["C", 0.1667, 0.8333, 0.431], ["C", 0.0, 0.0, 0.431], ["C", 0.1667, 0.3333, 0.431], ["C", 0.3333, 0.6667, 0.431], ["C", 0.3333, 0.1667, 0.431], ["C", 0.5, 0.5, 0.431], ["C", 0.6667, 0.8333, 0.431], ["C", 0.5, 1.0, 0.431], ["C", 0.6667, 0.3333, 0.431], ["C", 0.8333, 0.6667, 0.431], ["C", 0.8333, 0.1667, 0.431], ["Si", 1.0, 0.5, 0.3886], ["Si", 0.1667, 0.8333, 0.3886], ["Si", 0.0, 0.0, 0.3886], ["Si", 0.1667, 0.3333, 0.3886], ["Si", 0.3333, 0.6667, 0.3886], ["Si", 0.3333, 0.1667, 0.3886], ["Si", 0.5, 0.5, 0.3886], ["Si", 0.6667, 0.8333, 0.3886], ["Si", 0.5, 1.0, 0.3886], ["Si", 0.6667, 0.3333, 0.3886], ["Si", 0.8333, 0.6667, 0.3886], ["Si", 0.8333, 0.1667, 0.3886], ["C", 0.1667, 0.6667, 0.3744], ["C", 0.3333, 0.0, 0.3744], ["C", 0.1667, 0.1667, 0.3744], ["C", 0.3333, 0.5, 0.3744], ["C", 0.5, 0.8333, 0.3744], ["C", 0.5, 0.3333, 0.3744], ["C", 0.6667, 0.6667, 0.3744], ["C", 0.8333, 0.0, 0.3744], ["C", 0.6667, 0.1667, 0.3744], ["C", 0.8333, 0.5, 0.3744], ["C", 0.0, 0.8333, 0.3744], ["C", 0.0, 0.3333, 0.3744], ["H", 0.1667, 0.6667, 0.3505], ["H", 0.3333, 0.0, 0.3505], ["H", 0.1667, 0.1667, 0.3505], ["H", 0.3333, 0.5, 0.3505], ["H", 0.5, 0.8333, 0.3505], ["H", 0.5, 0.3333, 0.3505], ["H", 0.6667, 0.6667, 0.3505], ["H", 0.8333, 0.0, 0.3505], ["H", 0.6667, 0.1667, 0.3505], ["H", 0.8333, 0.5, 0.3505], ["H", 0.0, 0.8333, 0.3505], ["H", 0.0, 0.3333, 0.3505], ["Si", 0.9998, 0.5031, 0.0008], ["Si", 0.1682, 0.8388, 0.0002], ["Si", 0.9981, 0.0035, 0.9992], ["Si", 0.165, 0.3363, 0.0016], ["Si", 0.3345, 0.6677, 0.9995], ["Si", 0.3333, 0.1689, 0.999], ["Si", 0.5006, 0.5005, 0.9966], ["Si", 0.6686, 0.8375, 0.999], ["Si", 0.5012, 0.0054, 0.0004], ["Si", 0.6702, 0.3362, 0.0007], ["Si", 0.8327, 0.6674, 0.0006], ["Si", 0.8313, 0.1696, 0.9998], ["C", 0.1676, 0.6703, 0.0138], ["C", 0.3336, 0.0032, 0.0143], ["C", 0.1657, 0.1682, 0.0137], ["C", 0.3359, 0.5011, 0.0134], ["C", 0.5011, 0.8364, 0.0133], ["C", 0.501, 0.336, 0.0127], ["C", 0.6646, 0.6676, 0.0128], ["C", 0.8341, 0.0037, 0.0139], ["C", 0.6673, 0.1694, 0.0151], ["C", 0.8343, 0.5027, 0.0151], ["C", 0.9999, 0.8371, 0.0134], ["C", 0.9982, 0.3358, 0.0145], ["Si", 0.1669, 0.6674, 0.0562], ["Si", 0.3335, 0.0006, 0.0564], ["Si", 0.1663, 0.1665, 0.0562], ["Si", 0.3346, 0.5003, 0.056], ["Si", 0.5003, 0.8339, 0.0559], ["Si", 0.5, 0.3341, 0.0557], ["Si", 0.6656, 0.6663, 0.0557], ["Si", 0.8335, 0.0006, 0.0562], ["Si", 0.6668, 0.1671, 0.0567], ["Si", 0.8335, 0.5003, 0.0568], ["Si", 1.0, 0.8342, 0.0562], ["Si", 0.9993, 0.3336, 0.0566], ["C", 0.1667, 0.5, 0.0704], ["C", 0.3333, 0.8333, 0.0704], ["C", 0.1667, 1.0, 0.0704], ["C", 0.3333, 0.3333, 0.0704], ["C", 0.5, 0.6667, 0.0704], ["C", 0.5, 0.1667, 0.0704], ["C", 0.6667, 0.5, 0.0704], ["C", 0.8333, 0.8333, 0.0704], ["C", 0.6667, 1.0, 0.0704], ["C", 0.8333, 0.3333, 0.0704], ["C", 0.0, 0.6667, 0.0704], ["C", 0.0, 0.1667, 0.0704], ["Si", 0.1667, 0.5, 0.1129], ["Si", 0.3333, 0.8333, 0.1129], ["Si", 0.1667, 1.0, 0.1129], ["Si", 0.3333, 0.3333, 0.1129], ["Si", 0.5, 0.6667, 0.1129], ["Si", 0.5, 0.1667, 0.1129], ["Si", 0.6667, 0.5, 0.1129], ["Si", 0.8333, 0.8333, 0.1129], ["Si", 0.6667, 1.0, 0.1129], ["Si", 0.8333, 0.3333, 0.1129], ["Si", 0.0, 0.6667, 0.1129], ["Si", 0.0, 0.1667, 0.1129], ["C", 0.1667, 0.6667, 0.127], ["C", 0.3333, 0.0, 0.127], ["C", 0.1667, 0.1667, 0.127], ["C", 0.3333, 0.5, 0.127], ["C", 0.5, 0.8333, 0.127], ["C", 0.5, 0.3333, 0.127], ["C", 0.6667, 0.6667, 0.127], ["C", 0.8333, 0.0, 0.127], ["C", 0.6667, 0.1667, 0.127], ["C", 0.8333, 0.5, 0.127], ["C", 0.0, 0.8333, 0.127], ["C", 0.0, 0.3333, 0.127], ["Si", 0.1667, 0.6667, 0.1694], ["Si", 0.3333, 0.0, 0.1694], ["Si", 0.1667, 0.1667, 0.1694], ["Si", 0.3333, 0.5, 0.1694], ["Si", 0.5, 0.8333, 0.1694], ["Si", 0.5, 0.3333, 0.1694], ["Si", 0.6667, 0.6667, 0.1694], ["Si", 0.8333, 0.0, 0.1694], ["Si", 0.6667, 0.1667, 0.1694], ["Si", 0.8333, 0.5, 0.1694], ["Si", 0.0, 0.8333, 0.1694], ["Si", 0.0, 0.3333, 0.1694], ["C", 1.0, 0.5, 0.1833], ["C", 0.1667, 0.8333, 0.1833], ["C", 0.0, 0.0, 0.1833], ["C", 0.1667, 0.3333, 0.1833], ["C", 0.3333, 0.6667, 0.1833], ["C", 0.3333, 0.1667, 0.1833], ["C", 0.5, 0.5, 0.1833], ["C", 0.6667, 0.8333, 0.1833], ["C", 0.5, 1.0, 0.1833], ["C", 0.6667, 0.3333, 0.1833], ["C", 0.8333, 0.6667, 0.1833], ["C", 0.8333, 0.1667, 0.1833], ["Si", 1.0, 0.5, 0.2258], ["Si", 0.1667, 0.8333, 0.2258], ["Si", 0.0, 0.0, 0.2258], ["Si", 0.1667, 0.3333, 0.2258], ["Si", 0.3333, 0.6667, 0.2258], ["Si", 0.3333, 0.1667, 0.2258], ["Si", 0.5, 0.5, 0.2258], ["Si", 0.6667, 0.8333, 0.2258], ["Si", 0.5, 1.0, 0.2258], ["Si", 0.6667, 0.3333, 0.2258], ["Si", 0.8333, 0.6667, 0.2258], ["Si", 0.8333, 0.1667, 0.2258], ["C", 0.1667, 0.6667, 0.2399], ["C", 0.3333, 0.0, 0.2399], ["C", 0.1667, 0.1667, 0.2399], ["C", 0.3333, 0.5, 0.2399], ["C", 0.5, 0.8333, 0.2399], ["C", 0.5, 0.3333, 0.2399], ["C", 0.6667, 0.6667, 0.2399], ["C", 0.8333, 0.0, 0.2399], ["C", 0.6667, 0.1667, 0.2399], ["C", 0.8333, 0.5, 0.2399], ["C", 0.0, 0.8333, 0.2399], ["C", 0.0, 0.3333, 0.2399], ["H", 0.1667, 0.6667, 0.2639], ["H", 0.3333, 0.0, 0.2639], ["H", 0.1667, 0.1667, 0.2639], ["H", 0.3333, 0.5, 0.2639], ["H", 0.5, 0.8333, 0.2639], ["H", 0.5, 0.3333, 0.2639], ["H", 0.6667, 0.6667, 0.2639], ["H", 0.8333, 0.0, 0.2639], ["H", 0.6667, 0.1667, 0.2639], ["H", 0.8333, 0.5, 0.2639], ["H", 0.0, 0.8333, 0.2639], ["H", 0.0, 0.3333, 0.2639], ["O", 0.3513, 0.8121, 0.9066], ["O", 0.5066, 0.0216, 0.812], ["Ta", 0.9582, 0.8559, 0.6813], ["O", 0.6959, 0.5153, 0.9113], ["Ta", 0.573, 0.1004, 0.7405], ["O", 0.1376, 0.0348, 0.6971], ["O", 0.6915, 0.3406, 0.9641], ["O", 0.3232, 0.8252, 0.6944], ["O", 0.6077, 0.9846, 0.7068], ["O", 0.8217, 0.8572, 0.9066], ["O", 0.2746, 0.0728, 0.8312], ["Ta", 0.5751, 0.3872, 0.7954], ["O", 0.6923, 0.8964, 0.8178], ["O", 0.9803, 0.1646, 0.9112], ["Ta", 0.0174, 0.5792, 0.8359], ["O", 0.8195, 0.1625, 0.8221], ["O", 0.8496, 0.708, 0.6518], ["O", 0.6359, 0.463, 0.7177], ["O", 0.5074, 0.4948, 0.6521], ["Ta", 0.2433, 0.7027, 0.7622], ["O", 0.9939, 0.0059, 0.9614], ["O", 0.1665, 0.3261, 0.6494], ["In", 0.8424, 0.2882, 0.684], ["O", 0.6025, 0.3393, 0.8323], ["O", 0.3805, 0.9085, 0.7517], ["O", 0.3325, 0.1768, 0.6519], ["Ta", 0.1328, 0.6501, 0.6842], ["O", 0.4668, 0.6168, 0.8986], ["O", 0.2037, 0.5815, 0.7157], ["Ta", 0.806, 0.495, 0.7344], ["O", 0.2383, 0.5152, 0.7709], ["In", 0.3652, 0.5286, 0.73], ["Ta", 0.1479, 0.0963, 0.8537], ["In", 0.5395, 0.6904, 0.8061], ["O", 0.0636, 0.2187, 0.7896], ["O", 0.1757, 0.5108, 0.9048], ["Ta", 0.2204, 0.3988, 0.8088], ["O", 0.8433, 0.6887, 0.7416], ["Ta", 0.6501, 0.1645, 0.9357], ["O", 0.8295, 0.874, 0.7042], ["Ta", 0.6565, 0.3441, 0.8778], ["O", 0.9348, 0.498, 0.7024], ["Ta", 0.143, 0.2135, 0.6839], ["O", 0.5046, 0.1965, 0.7701], ["O", 0.0498, 0.7604, 0.6999], ["In", 0.3161, 0.0047, 0.6795], ["O", 0.7033, 0.0463, 0.7618], ["O", 0.4875, 0.9889, 0.6505], ["O", 0.5071, 0.8434, 0.8588], ["O", 0.0278, 0.5131, 0.6511], ["Ta", 0.3506, 0.6925, 0.8781], ["In", 0.3254, 0.0016, 0.7922], ["O", 0.5136, 0.6975, 0.7026], ["O", 0.1773, 0.6804, 0.8596], ["Ta", 0.8551, 0.5304, 0.9356], ["O", 0.0014, 0.2291, 0.7018], ["O", 0.757, 0.4349, 0.7746], ["O", 0.3549, 0.5735, 0.8322], ["O", 0.5134, 0.0307, 0.9641], ["O", 0.6872, 0.851, 0.9628], ["O", 0.8326, 0.1621, 0.6503], ["Ta", 0.5033, 0.8334, 0.6777], ["O", 0.9979, 0.5101, 0.9636], ["O", 0.6829, 0.03, 0.9148], ["O", 0.1478, 0.3397, 0.9651], ["O", 0.3798, 0.3732, 0.7939], ["O", 0.496, 0.38, 0.8782], ["Ta", 0.9557, 0.7818, 0.776], ["O", 0.3265, 0.6784, 0.652], ["O", 0.3281, 0.1684, 0.9629], ["O", 0.7401, 0.2752, 0.7262], ["O", 0.9669, 0.702, 0.8134], ["In", 0.6863, 0.863, 0.7375], ["O", 0.2491, 0.7571, 0.8007], ["O", 0.0103, 0.6655, 0.915], ["O", 0.1903, 0.2867, 0.8467], ["In", 0.1935, 0.6893, 0.9377], ["O", 0.6431, 0.8408, 0.6497], ["In", 0.1741, 0.0146, 0.9363], ["O", 0.1588, 0.8284, 0.6502], ["O", 0.6479, 0.169, 0.8658], ["O", 0.4945, 0.7101, 0.7606], ["O", 0.1727, 0.848, 0.9629], ["O", 0.8337, 0.6528, 0.9643], ["Ta", 0.6291, 0.0258, 0.8389], ["O", 0.8526, 0.8944, 0.7728], ["O", 0.8539, 0.4808, 0.8597], ["O", 0.2913, 0.3216, 0.9155], ["Ta", 0.8836, 0.0562, 0.8], ["O", 0.3151, 0.3445, 0.7053], ["O", 0.0503, 0.6595, 0.7578], ["Ta", 0.4942, 0.4756, 0.9151], ["O", 0.8048, 0.3484, 0.9132], ["O", 0.5325, 0.2056, 0.9114], ["In", 0.5166, 0.3478, 0.681], ["O", 0.6751, 0.3294, 0.6538], ["O", 0.9747, 0.0011, 0.831], ["Ta", 0.1313, 0.3376, 0.924], ["O", 0.8206, 0.1667, 0.9632], ["O", 0.0071, 0.0139, 0.6506], ["O", 0.1304, 0.9442, 0.7717], ["O", 0.6576, 0.5908, 0.7972], ["O", 0.4737, 0.1499, 0.7076], ["O", 0.1551, 0.0301, 0.8919], ["Ta", 0.8183, 0.9786, 0.932], ["O", 0.5021, 0.4965, 0.9591], ["O", 0.0633, 0.4505, 0.8184], ["O", 0.3308, 0.6591, 0.9636]]}, "structure_after_r2scan": {"lattice_angstrom": [[9.228, 5.328, 0.0], [-9.228, 5.328, 0.0], [0.0, 0.0, 44.604]], "sites_fractional": [["Si", 0.0037, 0.5015, 0.6142], ["Si", 0.1642, 0.8321, 0.6135], ["Si", 0.0009, 0.0017, 0.6134], ["Si", 0.1665, 0.3322, 0.6137], ["Si", 0.3307, 0.6651, 0.6143], ["Si", 0.3352, 0.1702, 0.6141], ["Si", 0.5011, 0.501, 0.6148], ["Si", 0.6639, 0.8332, 0.6135], ["Si", 0.5004, 0.9981, 0.6144], ["Si", 0.6671, 0.3313, 0.616], ["Si", 0.8339, 0.6704, 0.6143], ["Si", 0.832, 0.1656, 0.6149], ["C", 0.167, 0.6677, 0.5998], ["C", 0.3333, 0.001, 0.6012], ["C", 0.1677, 0.1669, 0.5999], ["C", 0.3329, 0.5, 0.6007], ["C", 0.4973, 0.8315, 0.5997], ["C", 0.5018, 0.3341, 0.6006], ["C", 0.6668, 0.6677, 0.6003], ["C", 0.8331, 0.9997, 0.6005], ["C", 0.6662, 0.1658, 0.6007], ["C", 0.8343, 0.501, 0.602], ["C", 0.0002, 0.8349, 0.5997], ["C", 0.9996, 0.333, 0.6006], ["Si", 0.1668, 0.6668, 0.5577], ["Si", 0.3335, 0.0004, 0.5582], ["Si", 0.167, 0.1666, 0.5577], ["Si", 0.3333, 0.5001, 0.5582], ["Si", 0.4992, 0.8328, 0.5577], ["Si", 0.5005, 0.3333, 0.5583], ["Si", 0.6667, 0.6668, 0.558], ["Si", 0.8331, 0.9998, 0.558], ["Si", 0.6664, 0.1665, 0.5583], ["Si", 0.8333, 0.5, 0.5586], ["Si", 0.9998, 0.8336, 0.5576], ["Si", 0.9997, 0.3332, 0.5581], ["C", 0.1667, 0.5, 0.5439], ["C", 0.3333, 0.8333, 0.5439], ["C", 0.1667, 1.0, 0.5439], ["C", 0.3333, 0.3333, 0.5439], ["C", 0.5, 0.6667, 0.5439], ["C", 0.5, 0.1667, 0.5439], ["C", 0.6667, 0.5, 0.5439], ["C", 0.8333, 0.8333, 0.5439], ["C", 0.6667, 1.0, 0.5439], ["C", 0.8333, 0.3333, 0.5439], ["C", 0.0, 0.6667, 0.5439], ["C", 0.0, 0.1667, 0.5439], ["Si", 0.1667, 0.5, 0.5015], ["Si", 0.3333, 0.8333, 0.5015], ["Si", 0.1667, 1.0, 0.5015], ["Si", 0.3333, 0.3333, 0.5015], ["Si", 0.5, 0.6667, 0.5015], ["Si", 0.5, 0.1667, 0.5015], ["Si", 0.6667, 0.5, 0.5015], ["Si", 0.8333, 0.8333, 0.5015], ["Si", 0.6667, 1.0, 0.5015], ["Si", 0.8333, 0.3333, 0.5015], ["Si", 0.0, 0.6667, 0.5015], ["Si", 0.0, 0.1667, 0.5015], ["C", 0.1667, 0.6667, 0.4873], ["C", 0.3333, 0.0, 0.4873], ["C", 0.1667, 0.1667, 0.4873], ["C", 0.3333, 0.5, 0.4873], ["C", 0.5, 0.8333, 0.4873], ["C", 0.5, 0.3333, 0.4873], ["C", 0.6667, 0.6667, 0.4873], ["C", 0.8333, 0.0, 0.4873], ["C", 0.6667, 0.1667, 0.4873], ["C", 0.8333, 0.5, 0.4873], ["C", 0.0, 0.8333, 0.4873], ["C", 0.0, 0.3333, 0.4873], ["Si", 0.1667, 0.6667, 0.445], ["Si", 0.3333, 0.0, 0.445], ["Si", 0.1667, 0.1667, 0.445], ["Si", 0.3333, 0.5, 0.445], ["Si", 0.5, 0.8333, 0.445], ["Si", 0.5, 0.3333, 0.445], ["Si", 0.6667, 0.6667, 0.445], ["Si", 0.8333, 0.0, 0.445], ["Si", 0.6667, 0.1667, 0.445], ["Si", 0.8333, 0.5, 0.445], ["Si", 0.0, 0.8333, 0.445], ["Si", 0.0, 0.3333, 0.445], ["C", 1.0, 0.5, 0.431], ["C", 0.1667, 0.8333, 0.431], ["C", 0.0, 0.0, 0.431], ["C", 0.1667, 0.3333, 0.431], ["C", 0.3333, 0.6667, 0.431], ["C", 0.3333, 0.1667, 0.431], ["C", 0.5, 0.5, 0.431], ["C", 0.6667, 0.8333, 0.431], ["C", 0.5, 1.0, 0.431], ["C", 0.6667, 0.3333, 0.431], ["C", 0.8333, 0.6667, 0.431], ["C", 0.8333, 0.1667, 0.431], ["Si", 1.0, 0.5, 0.3886], ["Si", 0.1667, 0.8333, 0.3886], ["Si", 0.0, 0.0, 0.3886], ["Si", 0.1667, 0.3333, 0.3886], ["Si", 0.3333, 0.6667, 0.3886], ["Si", 0.3333, 0.1667, 0.3886], ["Si", 0.5, 0.5, 0.3886], ["Si", 0.6667, 0.8333, 0.3886], ["Si", 0.5, 1.0, 0.3886], ["Si", 0.6667, 0.3333, 0.3886], ["Si", 0.8333, 0.6667, 0.3886], ["Si", 0.8333, 0.1667, 0.3886], ["C", 0.1667, 0.6667, 0.3744], ["C", 0.3333, 0.0, 0.3744], ["C", 0.1667, 0.1667, 0.3744], ["C", 0.3333, 0.5, 0.3744], ["C", 0.5, 0.8333, 0.3744], ["C", 0.5, 0.3333, 0.3744], ["C", 0.6667, 0.6667, 0.3744], ["C", 0.8333, 0.0, 0.3744], ["C", 0.6667, 0.1667, 0.3744], ["C", 0.8333, 0.5, 0.3744], ["C", 0.0, 0.8333, 0.3744], ["C", 0.0, 0.3333, 0.3744], ["H", 0.1667, 0.6667, 0.3505], ["H", 0.3333, 0.0, 0.3505], ["H", 0.1667, 0.1667, 0.3505], ["H", 0.3333, 0.5, 0.3505], ["H", 0.5, 0.8333, 0.3505], ["H", 0.5, 0.3333, 0.3505], ["H", 0.6667, 0.6667, 0.3505], ["H", 0.8333, 0.0, 0.3505], ["H", 0.6667, 0.1667, 0.3505], ["H", 0.8333, 0.5, 0.3505], ["H", 0.0, 0.8333, 0.3505], ["H", 0.0, 0.3333, 0.3505], ["Si", 0.9992, 0.4994, 0.0011], ["Si", 0.1676, 0.8354, 0.0003], ["Si", 0.9973, 0.9998, 0.9994], ["Si", 0.1645, 0.3329, 0.0017], ["Si", 0.3341, 0.6647, 0.9997], ["Si", 0.3323, 0.1651, 0.9993], ["Si", 0.4995, 0.4959, 0.997], ["Si", 0.6673, 0.8334, 0.9997], ["Si", 0.4999, 0.0017, 0.0011], ["Si", 0.6698, 0.3327, 0.0011], ["Si", 0.832, 0.6635, 0.0004], ["Si", 0.8305, 0.1656, 0.0002], ["C", 0.167, 0.6673, 0.0138], ["C", 0.3326, 0.9999, 0.0145], ["C", 0.1651, 0.1653, 0.0137], ["C", 0.3351, 0.4981, 0.0134], ["C", 0.5003, 0.8333, 0.0135], ["C", 0.5006, 0.3323, 0.0129], ["C", 0.6643, 0.664, 0.0128], ["C", 0.8333, 0.0002, 0.0141], ["C", 0.6666, 0.1663, 0.0152], ["C", 0.8338, 0.4996, 0.0152], ["C", 0.999, 0.8335, 0.0133], ["C", 0.9979, 0.3325, 0.0145], ["Si", 0.1668, 0.667, 0.0563], ["Si", 0.3332, 1.0, 0.0565], ["Si", 0.1662, 0.166, 0.0563], ["Si", 0.3345, 0.4997, 0.056], ["Si", 0.5001, 0.8333, 0.0561], ["Si", 0.4999, 0.3333, 0.0558], ["Si", 0.6655, 0.6655, 0.0558], ["Si", 0.8335, 0.0002, 0.0563], ["Si", 0.6667, 0.1666, 0.0569], ["Si", 0.8334, 0.4998, 0.0569], ["Si", 0.9997, 0.8335, 0.0561], ["Si", 0.9991, 0.333, 0.0566], ["C", 0.1667, 0.5, 0.0704], ["C", 0.3333, 0.8333, 0.0704], ["C", 0.1667, 1.0, 0.0704], ["C", 0.3333, 0.3333, 0.0704], ["C", 0.5, 0.6667, 0.0704], ["C", 0.5, 0.1667, 0.0704], ["C", 0.6667, 0.5, 0.0704], ["C", 0.8333, 0.8333, 0.0704], ["C", 0.6667, 1.0, 0.0704], ["C", 0.8333, 0.3333, 0.0704], ["C", 0.0, 0.6667, 0.0704], ["C", 0.0, 0.1667, 0.0704], ["Si", 0.1667, 0.5, 0.1129], ["Si", 0.3333, 0.8333, 0.1129], ["Si", 0.1667, 1.0, 0.1129], ["Si", 0.3333, 0.3333, 0.1129], ["Si", 0.5, 0.6667, 0.1129], ["Si", 0.5, 0.1667, 0.1129], ["Si", 0.6667, 0.5, 0.1129], ["Si", 0.8333, 0.8333, 0.1129], ["Si", 0.6667, 1.0, 0.1129], ["Si", 0.8333, 0.3333, 0.1129], ["Si", 0.0, 0.6667, 0.1129], ["Si", 0.0, 0.1667, 0.1129], ["C", 0.1667, 0.6667, 0.127], ["C", 0.3333, 0.0, 0.127], ["C", 0.1667, 0.1667, 0.127], ["C", 0.3333, 0.5, 0.127], ["C", 0.5, 0.8333, 0.127], ["C", 0.5, 0.3333, 0.127], ["C", 0.6667, 0.6667, 0.127], ["C", 0.8333, 0.0, 0.127], ["C", 0.6667, 0.1667, 0.127], ["C", 0.8333, 0.5, 0.127], ["C", 0.0, 0.8333, 0.127], ["C", 0.0, 0.3333, 0.127], ["Si", 0.1667, 0.6667, 0.1694], ["Si", 0.3333, 0.0, 0.1694], ["Si", 0.1667, 0.1667, 0.1694], ["Si", 0.3333, 0.5, 0.1694], ["Si", 0.5, 0.8333, 0.1694], ["Si", 0.5, 0.3333, 0.1694], ["Si", 0.6667, 0.6667, 0.1694], ["Si", 0.8333, 0.0, 0.1694], ["Si", 0.6667, 0.1667, 0.1694], ["Si", 0.8333, 0.5, 0.1694], ["Si", 0.0, 0.8333, 0.1694], ["Si", 0.0, 0.3333, 0.1694], ["C", 1.0, 0.5, 0.1833], ["C", 0.1667, 0.8333, 0.1833], ["C", 0.0, 0.0, 0.1833], ["C", 0.1667, 0.3333, 0.1833], ["C", 0.3333, 0.6667, 0.1833], ["C", 0.3333, 0.1667, 0.1833], ["C", 0.5, 0.5, 0.1833], ["C", 0.6667, 0.8333, 0.1833], ["C", 0.5, 1.0, 0.1833], ["C", 0.6667, 0.3333, 0.1833], ["C", 0.8333, 0.6667, 0.1833], ["C", 0.8333, 0.1667, 0.1833], ["Si", 1.0, 0.5, 0.2258], ["Si", 0.1667, 0.8333, 0.2258], ["Si", 0.0, 0.0, 0.2258], ["Si", 0.1667, 0.3333, 0.2258], ["Si", 0.3333, 0.6667, 0.2258], ["Si", 0.3333, 0.1667, 0.2258], ["Si", 0.5, 0.5, 0.2258], ["Si", 0.6667, 0.8333, 0.2258], ["Si", 0.5, 1.0, 0.2258], ["Si", 0.6667, 0.3333, 0.2258], ["Si", 0.8333, 0.6667, 0.2258], ["Si", 0.8333, 0.1667, 0.2258], ["C", 0.1667, 0.6667, 0.2399], ["C", 0.3333, 0.0, 0.2399], ["C", 0.1667, 0.1667, 0.2399], ["C", 0.3333, 0.5, 0.2399], ["C", 0.5, 0.8333, 0.2399], ["C", 0.5, 0.3333, 0.2399], ["C", 0.6667, 0.6667, 0.2399], ["C", 0.8333, 0.0, 0.2399], ["C", 0.6667, 0.1667, 0.2399], ["C", 0.8333, 0.5, 0.2399], ["C", 0.0, 0.8333, 0.2399], ["C", 0.0, 0.3333, 0.2399], ["H", 0.1667, 0.6667, 0.2639], ["H", 0.3333, 0.0, 0.2639], ["H", 0.1667, 0.1667, 0.2639], ["H", 0.3333, 0.5, 0.2639], ["H", 0.5, 0.8333, 0.2639], ["H", 0.5, 0.3333, 0.2639], ["H", 0.6667, 0.6667, 0.2639], ["H", 0.8333, 0.0, 0.2639], ["H", 0.6667, 0.1667, 0.2639], ["H", 0.8333, 0.5, 0.2639], ["H", 0.0, 0.8333, 0.2639], ["H", 0.0, 0.3333, 0.2639], ["O", 0.3505, 0.7956, 0.907], ["O", 0.491, 0.9752, 0.8158], ["Ta", 0.967, 0.8389, 0.6801], ["O", 0.6946, 0.5029, 0.911], ["Ta", 0.5617, 0.0703, 0.7406], ["O", 0.1482, 0.0153, 0.6963], ["O", 0.6934, 0.3354, 0.9644], ["O", 0.3206, 0.8112, 0.6942], ["O", 0.6094, 0.9547, 0.7095], ["O", 0.8121, 0.8415, 0.907], ["O", 0.2546, 0.0311, 0.8312], ["Ta", 0.5673, 0.3552, 0.7963], ["O", 0.6879, 0.8738, 0.8184], ["O", 0.9749, 0.1495, 0.9116], ["Ta", 0.0203, 0.5585, 0.8358], ["O", 0.8092, 0.1388, 0.8242], ["O", 0.8469, 0.6977, 0.6509], ["O", 0.6486, 0.4335, 0.7153], ["O", 0.5036, 0.5031, 0.6507], ["Ta", 0.2247, 0.6656, 0.7625], ["O", 0.9915, 0.9994, 0.9615], ["O", 0.1646, 0.3164, 0.6504], ["In", 0.8507, 0.2501, 0.6893], ["O", 0.5939, 0.3008, 0.8326], ["O", 0.3846, 0.8639, 0.7543], ["O", 0.3353, 0.1758, 0.6523], ["Ta", 0.1349, 0.6309, 0.6845], ["O", 0.4587, 0.5883, 0.9007], ["O", 0.2099, 0.5672, 0.717], ["Ta", 0.8136, 0.4691, 0.7355], ["O", 0.246, 0.4993, 0.771], ["In", 0.3729, 0.5095, 0.7313], ["Ta", 0.1305, 0.0623, 0.8532], ["In", 0.5467, 0.6647, 0.8078], ["O", 0.0555, 0.2006, 0.7894], ["O", 0.1748, 0.494, 0.9053], ["Ta", 0.2162, 0.3696, 0.8101], ["O", 0.8271, 0.6533, 0.7443], ["Ta", 0.6501, 0.1553, 0.9365], ["O", 0.8401, 0.8534, 0.7044], ["Ta", 0.6545, 0.3247, 0.8776], ["O", 0.9433, 0.4616, 0.7044], ["Ta", 0.1541, 0.1948, 0.6826], ["O", 0.4956, 0.1531, 0.7722], ["O", 0.0354, 0.7245, 0.7], ["In", 0.3275, 0.9974, 0.6772], ["O", 0.7305, 0.0213, 0.7643], ["O", 0.4901, 0.98, 0.6512], ["O", 0.5163, 0.8128, 0.8623], ["O", 0.0274, 0.5103, 0.6509], ["Ta", 0.3478, 0.6696, 0.8802], ["In", 0.3174, 0.9627, 0.7941], ["O", 0.5086, 0.6723, 0.7012], ["O", 0.1783, 0.6582, 0.8602], ["Ta", 0.8522, 0.5199, 0.9357], ["O", 0.0108, 0.1975, 0.7033], ["O", 0.7423, 0.3966, 0.7742], ["O", 0.3552, 0.5479, 0.8315], ["O", 0.5111, 0.0245, 0.9646], ["O", 0.6839, 0.8421, 0.9634], ["O", 0.829, 0.1527, 0.6508], ["Ta", 0.5017, 0.8124, 0.6783], ["O", 0.997, 0.5029, 0.9638], ["O", 0.6784, 0.0178, 0.9156], ["O", 0.1488, 0.3323, 0.965], ["O", 0.3733, 0.3417, 0.7935], ["O", 0.4984, 0.3657, 0.8771], ["Ta", 0.9511, 0.7547, 0.777], ["O", 0.3236, 0.6678, 0.6519], ["O", 0.3264, 0.1623, 0.9632], ["O", 0.7418, 0.2395, 0.7296], ["O", 0.9603, 0.6775, 0.8144], ["In", 0.6999, 0.8352, 0.7383], ["O", 0.219, 0.7143, 0.8014], ["O", 0.0086, 0.6505, 0.9146], ["O", 0.1874, 0.2597, 0.8463], ["In", 0.1901, 0.681, 0.9386], ["O", 0.6436, 0.8328, 0.65], ["In", 0.1736, 0.0102, 0.9364], ["O", 0.1535, 0.8256, 0.6507], ["O", 0.6343, 0.1418, 0.868], ["O", 0.526, 0.6693, 0.7606], ["O", 0.1714, 0.8426, 0.9629], ["O", 0.8327, 0.6446, 0.9641], ["Ta", 0.6238, 0.9962, 0.8421], ["O", 0.8588, 0.8692, 0.7752], ["O", 0.853, 0.4568, 0.859], ["O", 0.2839, 0.2947, 0.9151], ["Ta", 0.8657, 0.0412, 0.7973], ["O", 0.3263, 0.3302, 0.7043], ["O", 0.0257, 0.608, 0.7577], ["Ta", 0.4896, 0.448, 0.916], ["O", 0.8037, 0.3352, 0.9134], ["O", 0.5304, 0.2017, 0.9132], ["In", 0.5261, 0.3649, 0.6778], ["O", 0.6649, 0.323, 0.6525], ["O", 0.9638, 0.9795, 0.8304], ["Ta", 0.129, 0.3205, 0.9241], ["O", 0.8182, 0.1598, 0.9634], ["O", 0.0135, 0.0075, 0.651], ["O", 0.1334, 0.9005, 0.7684], ["O", 0.6561, 0.5544, 0.8021], ["O", 0.4692, 0.1141, 0.7112], ["O", 0.1365, 0.0006, 0.8921], ["Ta", 0.8139, 0.9648, 0.9325], ["O", 0.4991, 0.4839, 0.9595], ["O", 0.0632, 0.4257, 0.819], ["O", 0.3314, 0.656, 0.9638]]}, "definitions": "The barrier for holes is the channel's valence edge less the insulator's, and that for electrons is the insulator's conduction edge less the channel's. By our own rule, the glass's valence edge passes over one filled level for every 20 anions, which in oxides usually puts it 0.2 to 0.7 eV under the highest, and with nitrogen can put it further. Its conduction edge passes over up to as many empty levels that are spread over fewer than ten atoms.", "run_times": ["r²SCAN and HSE06 on the channel's crystal (8 atoms): 8 s on 16 vCPUs (Intel Xeon).", "melt, quench and vibrations of the glass with PET-MAD, 6 runs (96 atoms): 2,368 to 2,606 s each on 4 vCPUs (AMD EPYC).", "r²SCAN relaxation of the glass in the DFT code, 6 runs (96 atoms): 243 to 528 s each on 16 vCPUs (AMD EPYC).", "levels of the glass in the DFT code, once with HSE06 and twice with dielectric-dependent PBE0, 6 runs (96 atoms): 219 to 619 s each on 16 vCPUs (AMD EPYC, Intel Xeon).", "melt and quench of the insulator on the channel with PET-MAD, 10 runs (276 atoms): 1,402 to 4,971 s each on 16 vCPUs (AMD EPYC, Intel Xeon).", "r²SCAN relaxation of the stack in the DFT code, 10 runs (372 atoms): 168 to 1,017 s each on 16 vCPUs (AMD EPYC, Intel Xeon)."]}